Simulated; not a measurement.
{"formula": "CaYRhGe2", "space_group": "C2/m", "property": "band gap", "method": {"name": "HSE06, without phonons or spin–orbit coupling", "program": "dft", "known_error": "In our tests HSE06 closed several narrow gaps, of up to 0.3 eV, and an optical one of 0.75 eV. A zero can also be false where the real crystal has a lower symmetry."}, "structure": {"cell": {"a": 10.778, "b": 4.329, "c": 10.248, "beta": 118.26}, "sites": [["Ca", "4i", 0.1826, 0, 0.1056], ["Y", "4i", 0.0051, 0, 0.3276], ["Rh", "4i", 0.268, 0, 0.6185], ["Ge", "4i", 0.3564, 0, 0.4329], ["Ge", "4i", 0.4929, 0, 0.1276]], "relaxed_in": "r²SCAN", "starting_structure": "a calculated one from the Open Quantum Materials Database"}, "values": {"band_gap_eV": 0.0}, "ground_state": {"method": "r²SCAN", "program": "dft", "energy_above_hull_meV_per_atom": 7, "band_gap_eV": 0.0, "magnetic_order": "none"}, "run_times": {"this_property": ["HSE06 single point with band energies (10 atoms, 100 k-points, bands at 8 k-points): 4.5 min on 16 vCPUs (Intel Xeon)."]}}